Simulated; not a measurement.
{"formula": "Ag4GeTe4", "space_group": "Cmcm", "property": "relaxed structure and formation energy", "method": {"name": "r²SCAN+rVV10", "program": "dft", "known_error": "On compounds with a large volume per atom in our tests, it missed measured formation enthalpies by 0.06 eV per atom and volumes by 1.7% on average. Its competing phases and elements may have used any of our builds. Put on one zero, their energies agreed within 0.13 meV per atom in nine of ten, but about one magnetic run in fifty ended in another state."}, "notes": ["A learned potential took the relaxation's first steps, and DFT finished it. No distortion of lower symmetry was looked for, except any that an order of spins or orbitals brings, so the crystal may be unstable against one.", "The values with spin–orbit coupling rest on a further run, with no atom moved. All the others leave it out.", "The hull is built from a list of measured and predicted phases of these elements, in the same method. Most of those were relaxed by a learned potential and then loosely by DFT, which in a few left the potential's cell as it was.", "In our tests the cohesive energies of 22 transition metals missed by 0.4 eV per atom on average, and a compound carries its elements' errors in proportion.", "A label such as Ag1 counts that element's sites, in the structure's order.", "The formation energy is relative to fcc Ag, diamond Ge and trigonal Te.", "Our list of phases has no other structure of this formula, so none was compared.", "r²SCAN+rVV10 puts Cu's and Ag's filled d levels too high, so such a compound's gap is typically 0.6 to 1.1 eV too narrow, and can close."], "caution": "Some of these results are doubtful; see the notes after them.", "structure": {"cell": {"a": 11.576, "b": 9.596, "c": 9.161}, "sites": [["Ag", "8e", 0.1814, 0, 0], ["Ag", "8g", 0.1345, 0.199, 0.25], ["Ge", "4c", 0, 0.6367, 0.25], ["Te", "8f", 0, 0.1949, 0.5244], ["Te", "8g", 0.1888, 0.4859, 0.25]], "relaxed_in": "r²SCAN+rVV10", "before_relaxation": {"source": "a calculated one from the Alexandria database", "space_group": "Cmcm", "cell": {"a": 11.785, "b": 9.782, "c": 9.286}, "sites": [["Ag", "8e", 0.1819, 0, 0], ["Ag", "8g", 0.1332, 0.2094, 0.25], ["Ge", "4c", 0, 0.642, 0.25], ["Te", "8f", 0, 0.1901, 0.5218], ["Te", "8g", 0.1909, 0.4927, 0.25]]}}, "values": {"formation_energy_eV_per_atom": -0.014, "energy_above_hull_meV_per_atom": 57, "cohesive_energy_eV_per_atom": 2.99, "band_gap_eV": 0.0, "states_at_fermi_level_per_eV_per_atom": 0.05, "unenhanced_sommerfeld_coefficient_mJ_per_K2_per_mol_of_atoms": 0.13, "density_g_per_cm3": 6.62, "volume_Å3_per_atom": 28.27, "magnetic_order": "none", "formation_energy_with_spin_orbit_eV_per_atom": -0.009, "band_gap_with_spin_orbit_eV": 0.0, "states_at_fermi_level_with_spin_orbit_per_eV_per_atom": 0.05, "dimensions_of_bonding": 3, "is_polar": false, "nearest_neighbours_Å": {"Ge–Te": 2.62, "Ag–Te": 2.74}, "neighbours": {"Ag1": "4 Te (2 at 2.74 and 2 at 2.82 Å) and 2 Ag at 3.03 Å [AgTe₄, with angles of 84, 108, 114 and 120°]", "Ag2": "4 Te (1 at 2.82, 1 at 2.89 and 2 at 2.96 Å) and 3 Ag (2 at 3.03 and 1 at 3.11 Å) [AgTe₄, with angles of 97, 111, 116 and 122°]", "Ge": "4 Te at 2.62 Å [GeTe₄ tetrahedron, angles 104 to 113°]", "Te1": "1 Ge at 2.62 Å and 4 Ag (2 at 2.82 and 2 at 2.96 Å)", "Te2": "1 Ge at 2.62 Å and 4 Ag (2 at 2.74, 1 at 2.82 and 1 at 2.89 Å)"}, "lowest_mixture_of_other_formulas": [{"formula": "Ag8GeTe6", "space_group": "Pna2_1", "share_of_atoms": 0.833, "formation_energy_eV_per_atom": -0.076, "structure_is_by_analogy": true}, {"formula": "GeTe", "space_group": "R-3m", "share_of_atoms": 0.111, "formation_energy_eV_per_atom": -0.069, "structure_is_from": "Alexandria"}, {"formula": "Te", "share_of_atoms": 0.056}], "energy_above_that_mixture_meV_per_atom": 57}, "notes_on_the_results": {"notes": ["The states at the Fermi level are averaged over about 0.1 eV. Its bands overlap so little that this average may be what gives it most of them, so they and the Sommerfeld coefficient are only rough.", "Through its 4 Te, each Ag shares edges with 3 Ag, and corners with 6 Ag (Ag–Te–Ag 100 to 148°) and 4 Ge. Through its 4 Te, Ge shares corners with 16 Ag.", "The relaxed crystal is itself among the listed phases, one from Alexandria.", "No lower state came from starting with parallel spins.", "Any gap is under 0.05 eV, as the valence and conduction bands touch or nearly do.", "With spin–orbit coupling any gap is at most 0.04 eV."]}, "run_times": {"relaxation_and_ground_state": ["The learned potential PET-MAD, first guess at the structure, which DFT may not use (18 atoms): 13 s on 4 vCPUs (Intel Xeon).", "r²SCAN+rVV10 single point, 5 runs (18 atoms): from 14 s (60 k-points, light settings) to 72 s (192 k-points) on 4 vCPUs, summing to 3.4 min.", "r²SCAN+rVV10 relaxation (18 atoms, 72 k-points, 7 steps): 78 s on 4 vCPUs (Intel Xeon 6975P-C).", "r²SCAN+rVV10 single point with band energies (18 atoms, 96 k-points, bands at 104 k-points): 4 s on one H100 GPU.", "r²SCAN+rVV10 single point with band energies, 2 runs (18 atoms, 96 k-points): 13 s (bands at 33 k-points) and 34 s (bands at 23 k-points) on 16 vCPUs.", "r²SCAN+rVV10 single point with density of states (18 atoms, 48 k-points, 384-point k-mesh for the density of states): 21 s on 16 vCPUs (AMD EPYC).", "r²SCAN+rVV10+SOC single point with density of states (18 atoms, 48 k-points, 384-point k-mesh for the density of states): 9.3 min on 16 vCPUs (AMD EPYC).", "r²SCAN+rVV10+SOC single point with band energies (18 atoms, 48 k-points, bands at 13 k-points): 31 s on 16 vCPUs (AMD EPYC).", "Together these used 3.3 vCPU-hours and 4 s of an H100."]}}